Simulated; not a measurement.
{"formula": "CaLaNS", "space_group": "R3m", "property": "Seebeck coefficient against doping and temperature", "of": {"carriers": "electrons"}, "method": {"name": "Boltzmann equation at a constant relaxation time, on HSE06's bands with spin–orbit coupling, as our own script fitted them to its levels and r²SCAN's", "program": "The DFT code and BoltzTraP2 26.3.1", "known_error": "In our only tests with gaps over 1 eV in r²SCAN, on three oxides and TiCoSb, whose gaps reach 2.2 eV, it fell short of all 14 measured coefficients, typically by a third."}, "notes": ["BoltzTraP2 interpolated the bands from 308 k-points that symmetry leaves distinct, and misses further points near the edges by about 1 meV.", "Each mass is that of one parabolic band with as many electrons and the same conductivity or Seebeck coefficient.", "The values without an axis are for grains of all orientations side by side.", "While one sign of carrier conducts, the coefficient depends on how the relaxation time changes with energy, and not on its length. The second set of values has scattering in proportion to the density of states, which in doped crystals missed measurements by more, nearly always falling short, and sometimes had the wrong sign.", "The highest power factor is sought among the dopings of 10¹⁷ to 10²¹ per cm³ that give the coefficient the carriers' own sign, and leave the Fermi level within 0.5 eV of the gap.", "Doping only moves the Fermi level in the static crystal's bands, which is crude at 10²¹ per cm³. Phonon drag and polarons are left out, and whether the crystal can be so doped or so heated isn't calculated.", "The remaining notes are on the crystal's structure and ground state.", "The gap in r²SCAN is typically 20 to 30% too narrow, by our tests."], "structure": {"cell": {"a": 3.855, "c": 19.351}, "sites": [["Ca", "3a", 0, 0, 0], ["La", "3a", 0, 0, 0.4754], ["N", "3a", 0, 0, 0.7494], ["S", "3a", 0, 0, 0.2471]], "relaxed_in": "r²SCAN", "starting_structure": "a calculated one from the Alexandria database"}, "values": {"net_doping_per_cm3": [1e+18, 1e+19, 1e+20, 1e+21], "seebeck_coefficient_microvolt_per_K": {"300 K": [-552, -355, -170, -46], "600 K": [-641, -443, -249, -88], "900 K": [-693, -494, -299, -123]}, "seebeck_coefficient_with_scattering_by_density_of_states_microvolt_per_K": {"300 K": [-502, -307, -131, -28], "600 K": [-594, -397, -206, -58], "900 K": [-646, -448, -253, -85]}, "seebeck_coefficient_by_axis_microvolt_per_K": {"a": {"300 K": [-551, -354, -169, -45], "600 K": [-640, -442, -248, -86], "900 K": [-690, -492, -296, -120]}, "c": {"300 K": [-553, -356, -171, -48], "600 K": [-643, -445, -252, -91], "900 K": [-696, -498, -302, -127]}}, "conductivity_over_relaxation_time_1e18_per_ohm_m_s": {"300 K": [0.048, 0.48, 4.8, 46], "600 K": [0.047, 0.47, 4.7, 45], "900 K": [0.046, 0.46, 4.6, 44]}, "conductivity_over_relaxation_time_by_axis_1e18_per_ohm_m_s": {"a": {"300 K": [0.046, 0.46, 4.6, 43], "600 K": [0.045, 0.45, 4.4, 42], "900 K": [0.043, 0.43, 4.3, 41]}, "c": {"300 K": [0.053, 0.53, 5.3, 52], "600 K": [0.052, 0.52, 5.2, 51], "900 K": [0.052, 0.52, 5.2, 51]}}, "fermi_level_above_the_conduction_band_bottom_eV": {"300 K": [-0.1, -0.04, 0.04, 0.22], "600 K": [-0.26, -0.14, -0.01, 0.21], "900 K": [-0.43, -0.25, -0.07, 0.2]}, "conductivity_mass_in_electron_masses": {"300 K": [0.58, 0.58, 0.59, 0.62], "600 K": [0.6, 0.6, 0.6, 0.63], "900 K": [0.61, 0.61, 0.61, 0.64]}, "seebeck_mass_in_electron_masses": {"300 K": [1.6, 1.6, 1.6, 1.5], "600 K": [1.6, 1.6, 1.6, 1.6], "900 K": [1.6, 1.6, 1.6, 1.5]}, "highest_power_factor_over_relaxation_time_1e10_W_per_m_K2_s": {"300 K": 14, "600 K": 39, "900 K": 67}, "doping_at_that_power_factor_per_cm3": {"300 K": 2e+20, "600 K": 4e+20, "900 K": 7e+20}, "seebeck_coefficient_at_that_power_factor_microvolt_per_K": {"300 K": -132, "600 K": -136, "900 K": -143}, "gap_of_these_bands_eV": 2.85}, "ground_state": {"method": "r²SCAN", "program": "dft", "energy_above_hull_meV_per_atom": 65, "magnetic_order": "none"}, "notes_on_the_results": {"notes": ["The bands are r²SCAN's, corrected by a fit to HSE06's own levels at 58 k-points. Near the edges the fit misses a point that is left out of it by about 4 meV, on average.", "The bands have a gap of 2.85 eV, against a gap of 2.21 eV in r²SCAN with spin–orbit coupling. HSE06 places f bands only roughly, so these results would be unreliable if the narrow f bands of La lay near a band edge, which this calculation doesn't tell.", "Within 0.3 eV of their bottom, the conduction bands have minima at the zone-boundary point k = (0, 0.5, 1) (3 valleys). Here k is in the reciprocal axes of the conventional cell. Valleys with a barrier of under 15 meV between them count as one."]}, "run_times": {"this_property": ["r²SCAN+SOC single point with band energies, 5 runs (4 atoms, 108 k-points): from 8 s (bands at 7 k-points) to 60 s (bands at 80 k-points) on 4 vCPUs (Intel Xeon), summing to 1.9 min.", "r²SCAN+SOC single point with band energies (4 atoms, 108 k-points, bands at 218 k-points): 17 s on 16 vCPUs (Intel Xeon).", "Gaussian-process model of a hybrid's correction to the bands, 3 runs: 2 to 3 s each on 4 vCPUs (Intel Xeon), summing to 7 s.", "HSE06+SOC single point with band energies, 2 runs (4 atoms, 64 k-points, light settings): 25 s (bands at 28 k-points) and 70 s (bands at 20 k-points) on 16 vCPUs.", "BoltzTraP2, band interpolation and Boltzmann transport (4 atoms, 10 bands, 308 irreducible k-points): 9 s on 4 vCPUs (Intel Xeon).", "BoltzTraP2, band interpolation and search for valleys (4 atoms, 10 bands, 308 irreducible k-points): 5 s on 4 vCPUs (Intel Xeon).", "Together these used 39 vCPU-minutes."]}}